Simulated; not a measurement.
{"material": "amorphous Ti₀.₆Nb₀.₄O₂.₂ on 4H-SiC", "family": "amorphous insulators on GaN and silicon carbide", "design": {"channel": "4H-SiC", "host": "Ti", "guest": "Nb", "share": 0.4, "nitrogen": 0}, "what": "one cell of amorphous Ti₀.₆Nb₀.₄O₂.₂", "formula": "Nb12Ti18O66", "method": "Quenched from the melt with the learned potential PET-MAD, which also gave the vibrations, and relaxed with its cell in r²SCAN (our DFT code). The gap with vibrations is from one snapshot, so its difference from the gap at rest is noisy. A gap is at Γ. It passes over one filled level for every 20 anions, and up to as many empty ones that are spread over fewer than ten atoms. The optical permittivity is from r²SCAN in VASP.", "check_against_measurements": {"summary": "Barriers for holes were compared with 18 photoemission values from three groups, mostly of simple oxides on GaN. A change of insulator within one group's values was 0.63 eV off, against 1.03 eV for predicting no change, but among the metal oxides alone it was hardly better than predicting no change. Barriers for electrons failed the same check (1.6 eV off, no better than no change), and oxynitrides, the interface's own dipole and the other properties are unchecked.", "properties": {"barrier for holes": {"bar": "missed, with an error in a change of 0.63 eV, where 0.5 was allowed and predicting no change gives 1.03", "least_change_taken_as_resolved": "0.65 eV"}}, "failed": {"barrier for electrons": "an error in a change of 1.63 eV, against a bar of 0.50 and 1.60 for predicting no change"}}, "known_limit": "Against 12 measured cases on GaN and SiC, ten of this method's conduction edges were within about 0.8 eV, as often high as low. MgO's was about 3 eV too low, and that of an oxide of Al and Ti 1.5 eV too high. So a change in the barrier for electrons between insulators was no better than predicting none.", "caveats": ["By our own rule, a cell is partly crystallised if its cations' strongest Bragg peak is over half a perfect crystal's. Glassy ones have 0.15 to 0.4 of it, and some lie between.", "The hybrid's gaps of these glasses can miss those of real films by about 2 eV either way. Silica's is 9.9 eV against a measured 8.9 (Afanas'ev and Stesmans, 2000), and MgO's barriers on GaN are 2.3 eV for holes and 0.1 for electrons, against a measured 1.2 and 2.8 (Supardan and colleagues, 2019)."], "quench_ps": 14.4, "partly_crystallised": false, "density_g_cm3": 3.497, "optical_permittivity_zz": 4.207, "gap_ev": {"r2scan": 3.39, "hse06": 4.517, "dielectric_dependent_pbe0": 5.167, "dielectric_dependent_pbe0_with_vibrations": 4.813}, "cations": {"Nb": {"anions_around": 5.5, "median_bond_angstrom": 1.956}, "Ti": {"anions_around": 5.278, "median_bond_angstrom": 1.888}}, "largest_force_left_ev_angstrom": 0.038, "structure_from_learned_potential": {"lattice_angstrom": [[11.342, 0.0, 0.0], [0.0, 11.342, 0.0], [0.0, 0.0, 11.342]], "sites_fractional": [["Nb", 0.6393, 0.6259, 0.6726], ["O", 0.031, 0.5563, 0.9371], ["Nb", 0.5245, 0.5122, 0.4635], ["O", 0.9647, 0.4362, 0.1558], ["O", 0.589, 0.5308, 0.8056], ["O", 0.9446, 0.1783, 0.08], ["Nb", 0.4554, 0.1463, 0.6974], ["Nb", 0.848, 0.9965, 0.6434], ["Ti", 0.1258, 0.37, 0.6591], ["Ti", 0.0576, 0.5623, 0.1324], ["Ti", 0.2068, 0.5326, 0.9083], ["Ti", 0.4296, 0.3777, 0.8992], ["Ti", 0.9214, 0.5229, 0.5624], ["O", 0.128, 0.5689, 0.2883], ["O", 0.7888, 0.874, 0.0562], ["O", 0.7311, 0.3045, 0.1555], ["O", 0.2051, 0.8242, 0.642], ["O", 0.9781, 0.701, 0.1473], ["Nb", 0.0616, 0.8035, 0.7674], ["O", 0.3184, 0.2922, 0.9796], ["O", 0.7795, 0.8894, 0.5367], ["O", 0.7414, 0.7749, 0.2582], ["O", 0.0704, 0.4714, 0.5079], ["O", 0.3803, 0.1403, 0.5549], ["O", 0.1847, 0.3981, 0.8145], ["O", 0.5686, 0.9574, 0.1775], ["Ti", 0.5186, 0.87, 0.8291], ["O", 0.8068, 0.0463, 0.2274], ["O", 0.2048, 0.5464, 0.0675], ["Ti", 0.8373, 0.0488, 0.0759], ["O", 0.389, 0.2945, 0.7674], ["O", 0.991, 0.6667, 0.7084], ["O", 0.6162, 0.5263, 0.3202], ["O", 0.2639, 0.3655, 0.3226], ["O", 0.2364, 0.9904, 0.0936], ["Ti", 0.8901, 0.2971, 0.1807], ["O", 0.4791, 0.1974, 0.118], ["O", 0.5892, 0.233, 0.6728], ["O", 0.7945, 0.574, 0.6765], ["O", 0.623, 0.5477, 0.0789], ["Ti", 0.686, 0.5051, 0.9318], ["O", 0.4667, 0.6033, 0.5976], ["O", 0.2496, 0.6207, 0.5241], ["O", 0.4288, 0.7746, 0.7399], ["Nb", 0.3351, 0.2732, 0.1767], ["O", 0.6537, 0.6804, 0.4996], ["O", 0.8853, 0.6511, 0.4599], ["Nb", 0.5078, 0.5554, 0.1989], ["O", 0.4119, 0.9175, 0.9346], ["O", 0.9254, 0.8789, 0.3367], ["Ti", 0.2639, 0.9796, 0.9336], ["O", 0.4152, 0.4273, 0.1493], ["O", 0.8463, 0.3937, 0.519], ["O", 0.1287, 0.2212, 0.7023], ["O", 0.3926, 0.5556, 0.3561], ["O", 0.661, 0.7676, 0.7517], ["O", 0.2075, 0.6481, 0.7889], ["Ti", 0.6231, 0.2306, 0.0634], ["O", 0.5325, 0.0043, 0.7404], ["O", 0.2521, 0.3647, 0.5454], ["O", 0.8173, 0.4262, 0.8911], ["O", 0.6328, 0.4457, 0.5739], ["Ti", 0.779, 0.8113, 0.8886], ["O", 0.9208, 0.2309, 0.3198], ["Ti", 0.1118, 0.0818, 0.1168], ["Ti", 0.9036, 0.8324, 0.1847], ["O", 0.9419, 0.8089, 0.8846], ["O", 0.4732, 0.3528, 0.4458], ["Nb", 0.2116, 0.5038, 0.4081], ["O", 0.4902, 0.7193, 0.1777], ["O", 0.3199, 0.0917, 0.8095], ["Nb", 0.9432, 0.0613, 0.3469], ["O", 0.6132, 0.8123, 0.9594], ["Nb", 0.7212, 0.2834, 0.5674], ["Nb", 0.3014, 0.7003, 0.6617], ["O", 0.3605, 0.1747, 0.3089], ["O", 0.1807, 0.2299, 0.1463], ["Ti", 0.346, 0.2625, 0.4445], ["O", 0.9806, 0.4406, 0.7097], ["O", 0.7066, 0.1105, 0.0005], ["O", 0.3706, 0.5224, 0.902], ["O", 0.688, 0.2157, 0.4375], ["O", 0.9969, 0.9354, 0.692], ["O", 0.7867, 0.6408, 0.9052], ["Ti", 0.7791, 0.7608, 0.4285], ["O", 0.1737, 0.8634, 0.8819], ["O", 0.0913, 0.0643, 0.2847], ["O", 0.8067, 0.1566, 0.6517], ["Ti", 0.9154, 0.5436, 0.8281], ["Ti", 0.2219, 0.2212, 0.8442], ["Nb", 0.6204, 0.8243, 0.1349], ["O", 0.786, 0.9465, 0.7932], ["O", 0.5845, 0.3472, 0.9514], ["O", 0.95, 0.0586, 0.5051], ["O", 0.9857, 0.9568, 0.1041], ["O", 0.1441, 0.12, 0.9396]]}, "structure_after_r2scan": {"lattice_angstrom": [[11.438, -0.016, 0.15], [-0.016, 11.168, 0.292], [0.15, 0.292, 11.281]], "sites_fractional": [["Nb", 0.6463, 0.6328, 0.6686], ["O", 0.0338, 0.5096, 0.9296], ["Nb", 0.4802, 0.5054, 0.4918], ["O", 0.9586, 0.4438, 0.1691], ["O", 0.5819, 0.5362, 0.8174], ["O", 0.9405, 0.1939, 0.0755], ["Nb", 0.4672, 0.1439, 0.6988], ["Nb", 0.8617, 0.0053, 0.6312], ["Ti", 0.099, 0.3541, 0.6596], ["Ti", 0.0658, 0.5624, 0.1616], ["Ti", 0.2007, 0.5117, 0.9163], ["Ti", 0.4426, 0.4056, 0.8626], ["Ti", 0.9264, 0.543, 0.5699], ["O", 0.1238, 0.5678, 0.3117], ["O", 0.7945, 0.8779, 0.0492], ["O", 0.7167, 0.305, 0.1554], ["O", 0.2008, 0.7564, 0.6275], ["O", 0.9885, 0.7049, 0.1438], ["Nb", 0.0665, 0.7865, 0.7611], ["O", 0.3112, 0.3534, 0.9564], ["O", 0.7861, 0.9213, 0.5186], ["O", 0.7515, 0.7793, 0.2569], ["O", 0.0806, 0.4948, 0.5379], ["O", 0.3809, 0.1211, 0.5649], ["O", 0.18, 0.4004, 0.7841], ["O", 0.5792, 0.9657, 0.1683], ["Ti", 0.5142, 0.8585, 0.8353], ["O", 0.8085, 0.0465, 0.2228], ["O", 0.2004, 0.5463, 0.0728], ["Ti", 0.8373, 0.0609, 0.0708], ["O", 0.3994, 0.3045, 0.7513], ["O", 0.9861, 0.6425, 0.7141], ["O", 0.5893, 0.5239, 0.3529], ["O", 0.2585, 0.3635, 0.3139], ["O", 0.2239, 0.9741, 0.0884], ["Ti", 0.8768, 0.304, 0.1772], ["O", 0.4643, 0.1946, 0.1024], ["O", 0.601, 0.2303, 0.6728], ["O", 0.7914, 0.5623, 0.682], ["O", 0.6277, 0.5544, 0.0953], ["Ti", 0.6816, 0.5093, 0.9458], ["O", 0.4808, 0.6312, 0.6059], ["O", 0.3055, 0.5314, 0.565], ["O", 0.4106, 0.7793, 0.7476], ["Nb", 0.3382, 0.2767, 0.1761], ["O", 0.6778, 0.7083, 0.5106], ["O", 0.9029, 0.6742, 0.4667], ["Nb", 0.5074, 0.5578, 0.2159], ["O", 0.4082, 0.9027, 0.9439], ["O", 0.9341, 0.8823, 0.3281], ["Ti", 0.2669, 0.9773, 0.9287], ["O", 0.4223, 0.4317, 0.1569], ["O", 0.8473, 0.4203, 0.508], ["O", 0.1396, 0.2026, 0.7134], ["O", 0.373, 0.5601, 0.3553], ["O", 0.6598, 0.77, 0.7538], ["O", 0.1889, 0.6557, 0.8253], ["Ti", 0.6164, 0.2319, 0.0603], ["O", 0.5382, 0.9993, 0.749], ["O", 0.197, 0.3177, 0.5157], ["O", 0.8046, 0.4147, 0.9164], ["O", 0.615, 0.4543, 0.5802], ["Ti", 0.7859, 0.8119, 0.8857], ["O", 0.908, 0.2322, 0.3171], ["Ti", 0.1145, 0.0844, 0.1014], ["Ti", 0.9088, 0.8357, 0.1761], ["O", 0.9484, 0.7986, 0.8805], ["O", 0.4331, 0.3454, 0.4798], ["Nb", 0.218, 0.4831, 0.4191], ["O", 0.4957, 0.7258, 0.1895], ["O", 0.3448, 0.1054, 0.8292], ["Nb", 0.9504, 0.0643, 0.3419], ["O", 0.6188, 0.81, 0.9623], ["Nb", 0.7263, 0.305, 0.5591], ["Nb", 0.3134, 0.6612, 0.691], ["O", 0.3615, 0.1695, 0.3116], ["O", 0.1945, 0.2322, 0.1299], ["Ti", 0.3245, 0.2331, 0.4515], ["O", 0.9569, 0.4076, 0.7163], ["O", 0.7059, 0.1204, 0.9937], ["O", 0.358, 0.5416, 0.8297], ["O", 0.6793, 0.2518, 0.4305], ["O", 0.9997, 0.911, 0.6685], ["O", 0.7903, 0.6358, 0.9034], ["Ti", 0.7949, 0.7818, 0.4242], ["O", 0.1755, 0.8876, 0.8458], ["O", 0.094, 0.0753, 0.2734], ["O", 0.8195, 0.1676, 0.6303], ["Ti", 0.9116, 0.5188, 0.8344], ["Ti", 0.2344, 0.2345, 0.8356], ["Nb", 0.6265, 0.8274, 0.136], ["O", 0.8001, 0.9477, 0.785], ["O", 0.5738, 0.3558, 0.9536], ["O", 0.9767, 0.0667, 0.4982], ["O", 0.9859, 0.9675, 0.0918], ["O", 0.1537, 0.1286, 0.9377]]}, "run_times": ["r²SCAN and HSE06 on the channel's crystal in our DFT code (8 atoms): 8 s on 16 vCPUs (Intel Xeon).", "melt, quench and vibrations of the glass with PET-MAD, 6 runs (96 atoms): 1,550 to 1,651 s each on 4 vCPUs (AMD EPYC).", "r²SCAN relaxation of the glass in our DFT code, 6 runs (96 atoms): 234 to 542 s each on 16 vCPUs (AMD EPYC).", "levels of the glass in our DFT code, once with HSE06 and twice with dielectric-dependent PBE0, 6 runs (96 atoms): 279 to 1,022 s each on 16 vCPUs (AMD EPYC, Intel Xeon).", "melt and quench of the insulator on the channel with PET-MAD, 10 runs (276 atoms): 1,375 to 1,771 s each on 16 vCPUs (AMD EPYC).", "r²SCAN relaxation of the stack in our DFT code, 10 runs (372 atoms): 291 to 764 s each on 16 vCPUs (Intel Xeon)."]}